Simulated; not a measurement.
{"material": "amorphous SiO₂/largely crystalline HfO₂ with an oxide layer of 50% La and 50% Sr", "family": "dipole layers between amorphous silica and largely crystalline hafnia", "design": {"dopant": "La", "codopant": "Sr", "share": 50}, "added_cations_1e14_per_cm2": {"La": 3.63, "Sr": 3.63}, "method": "Learned potentials made this structure. NEP89 quenched the two films, and PET-MAD relaxed them, and then, with every mass set to 25 u, melted the middle of the stack at 5000 K, held it at 3200 K for 4.5 ps, cooled it to 1400 K in 9 ps and then to 100 K, and relaxed it. r²SCAN at 500 eV (PAW, Γ point, dipole correction) then relaxed it for up to 12 steps, towards 0.12 eV/Å. Atoms tagged 0 stayed where the potentials put them, and those tagged 2 moved as one body. The undoped stacks' and crystalline oxides' values were calculated beforehand in the DFT code, with the same PAW files. A threshold shift is the vacuum step of a blank, which is the same stack with a layer of HfO₂, less this stack's.", "check_against_measurements": "This method missed its check: for six elements, differences between mean shifts were 0.32 V off, where 0.25 was allowed and predicting no change gives 0.44. That supports a large change's direction, and not its size. The other quantities are unchecked. Measured with Sr alone, in other stacks: the most negative of five caps of unknown dose (Kirsch et al., Applied Physics Letters, 2008), whose shifts were 0.25 to 0.6 V in size (Sivasubramani et al., VLSI Symposium 2007).", "limits": "There is no silicon channel, gate metal or fixed charge, and the layer was put at the interface by hand. The potentials have no explicit long-range electrostatics. PET-MAD's energies favour large dipoles more than r²SCAN's do, so it probably exaggerates differences between layers. The slab's free faces can set its gap. The melt's height is fixed by an assumed volume for each oxide, which the added thickness mostly repeats.", "note": "This is one small glass. Its step scatters from glass to glass by 0.6 to 1.2 V, depending on the layer, so only the mean of many is a prediction. A state's shares are as the DFT code divides it among the atoms, and another division would give other shares.", "zero_of_the_shifts": "The blank only adds HfO₂ to HfO₂, which should shift nothing, yet its vacuum step lies 0.26 ± 0.05 V from that of the stack with no layer, for an unknown cause. So the zero of these shifts is unsure by about that much, and those from the blank were mostly more negative than the measured ones.", "threshold_shift_of_all_cells_V": {"mean": -0.976, "standard_error": 0.083, "cells": 127, "mean_from_the_stack_with_no_layer": -0.716}, "r2SCAN": {"vacuum_step_hafnia_less_silica_eV": -1.647, "slab_gap_eV": 4.056, "highest_filled_state_shares": {"Si": 0.02, "O": 0.92, "Hf": 0.0, "La": 0.03, "Sr": 0.02}, "lowest_empty_state_shares": {"Si": 0.0, "O": 0.39, "Hf": 0.61, "La": 0.0, "Sr": 0.0}, "threshold_shift_V": 0.042, "largest_force_left_eV_per_angstrom": 0.049, "dopants": {"La": {"effective_coordination_number": 5.64, "oxygen_bond_angstrom": 2.423, "share_of_its_oxygens_on_Si": 0.63, "share_of_its_oxygens_on_Hf": 0.42}, "Sr": {"effective_coordination_number": 5.24, "oxygen_bond_angstrom": 2.523, "share_of_its_oxygens_on_Si": 0.65, "share_of_its_oxygens_on_Hf": 0.47}}, "Si_O_Si_bridges": 40, "oxygens_on_one_Si": 16, "O_O_bonds": 0}, "structure_from_the_learned_potentials": {"cell_angstrom": [10.5, 10.5, 29.0], "elements": "Si Si O O Si O O Si O Si Si Si O O O O Si Si O O O O Si O O O O O Si O Si O O O O O Si O Si O Si O O O O O O O O O Si O Si Si Si Si O Si O O O O O Si Si O O O O O O Si O Hf O Hf O O O O O O O O O Hf O Hf Hf O O O O O O Hf Hf O Hf Hf O O O O O O Hf Hf O Hf Hf Hf O O Hf O Hf O O Hf O Hf O O Hf Hf O Hf O O O O O O Hf O O O O Hf O Hf O O O La La O O O Sr O O O Sr La La Sr O O O Sr", "tags": "011000010001101000101101010110100101011010111000000101110001111011010101222121111121211212211212111121122221112122212222222212112221112211221111111111111111111111", "positions_angstrom": [[4.136, 7.156, 6.293], [7.633, 0.065, 11.362], [7.447, 1.527, 10.552], [8.192, 3.64, 8.611], [0.783, 10.255, 5.945], [3.46, 0.611, 8.977], [5.888, 6.121, 8.512], [6.851, 5.174, 11.382], [10.328, 5.417, 7.89], [1.398, 2.364, 6.438], [1.23, 7.497, 5.864], [6.909, 4.003, 14.142], [7.683, 9.239, 10.39], [1.045, 3.868, 6.014], [3.552, 2.705, 10.469], [9.166, 0.664, 8.81], [3.33, 0.616, 7.37], [4.938, 7.411, 8.908], [3.552, 9.296, 14.171], [4.761, 0.127, 6.83], [3.622, 1.923, 15.503], [8.275, 3.12, 14.205], [5.347, 4.935, 7.489], [3.458, 0.458, 11.67], [4.253, 4.158, 8.399], [6.587, 10.409, 12.56], [7.31, 9.97, 7.046], [1.008, 6.544, 10.054], [8.455, 7.798, 10.414], [4.71, 5.647, 6.174], [8.252, 2.879, 10.058], [0.608, 2.029, 7.819], [0.932, 1.259, 5.309], [1.286, 1.073, 10.194], [3.703, 7.352, 7.852], [5.467, 4.59, 10.765], [5.804, 9.42, 7.114], [9.704, 8.727, 14.004], [7.384, 6.195, 16.309], [8.168, 1.87, 6.664], [0.047, 1.506, 9.234], [9.794, 10.191, 6.541], [1.165, 2.006, 14.551], [9.157, 0.083, 12.047], [1.912, 6.736, 12.591], [0.265, 6.257, 5.421], [1.03, 7.616, 7.493], [5.348, 8.243, 6.046], [2.071, 10.156, 6.963], [5.714, 8.797, 8.618], [7.937, 3.423, 7.038], [9.854, 2.595, 10.22], [8.584, 0.428, 7.288], [2.949, 1.216, 10.373], [4.043, 4.184, 10.055], [1.533, 5.687, 11.403], [6.418, 3.913, 6.861], [10.377, 4.962, 6.328], [2.784, 7.264, 5.436], [4.442, 7.463, 10.411], [9.559, 7.946, 11.594], [7.964, 4.011, 11.151], [2.364, 7.764, 19.389], [0.256, 6.779, 8.658], [10.028, 9.214, 12.494], [7.426, 6.585, 10.824], [2.973, 2.084, 6.74], [9.308, 7.505, 9.056], [0.846, 8.879, 5.094], [6.867, 4.809, 15.613], [8.918, 4.305, 6.083], [2.065, 2.184, 15.861], [3.575, 0.457, 23.842], [10.195, 7.454, 22.379], [6.061, 2.205, 22.079], [8.564, 5.651, 19.736], [6.058, 5.704, 22.086], [7.388, 3.984, 19.794], [1.574, 0.938, 16.853], [1.609, 2.524, 19.149], [4.554, 1.788, 18.121], [7.438, 9.091, 17.966], [0.809, 9.203, 22.086], [9.671, 2.174, 18.169], [0.807, 5.705, 22.092], [0.717, 7.328, 18.314], [6.206, 7.345, 16.24], [2.282, 2.206, 23.471], [6.103, 0.445, 17.868], [8.823, 3.954, 23.847], [8.784, 2.21, 21.883], [4.746, 0.452, 20.306], [9.9, 0.468, 20.273], [3.537, 2.212, 21.887], [7.452, 0.6, 19.474], [10.194, 3.955, 22.376], [3.454, 2.058, 19.776], [4.579, 6.068, 18.012], [0.518, 3.982, 18.083], [8.437, 2.352, 19.834], [6.059, 9.204, 22.083], [10.282, 9.277, 18.288], [9.904, 5.771, 18.204], [3.535, 9.203, 21.89], [3.573, 3.954, 23.845], [8.781, 5.704, 21.89], [2.281, 5.703, 23.475], [3.639, 9.246, 19.835], [4.785, 9.173, 18.151], [8.698, 9.206, 19.686], [2.28, 9.203, 23.474], [0.638, 0.681, 18.61], [8.823, 0.457, 23.837], [8.822, 7.454, 23.849], [7.53, 9.203, 23.471], [7.467, 7.473, 19.967], [10.198, 0.455, 22.37], [6.382, 3.953, 23.896], [3.532, 5.704, 21.889], [7.532, 2.206, 23.467], [3.572, 7.454, 23.844], [4.947, 0.455, 22.372], [6.384, 0.456, 23.896], [1.132, 3.953, 23.902], [3.497, 5.82, 19.662], [7.53, 5.703, 23.474], [4.209, 3.946, 20.085], [8.757, 2.381, 16.144], [1.134, 0.456, 23.897], [1.132, 7.457, 23.906], [6.382, 7.455, 23.899], [9.234, 0.551, 15.744], [10.032, 3.91, 16.303], [7.027, 2.239, 17.174], [4.944, 3.954, 22.371], [8.784, 9.201, 21.888], [1.812, 5.428, 18.73], [8.674, 6.814, 15.639], [0.81, 2.206, 22.083], [4.944, 7.452, 22.373], [6.018, 10.494, 15.922], [6.099, 7.506, 18.485], [4.796, 7.454, 20.234], [9.982, 7.495, 20.189], [6.791, 5.183, 13.018], [4.785, 0.777, 13.812], [3.138, 8.591, 11.933], [5.606, 3.096, 14.302], [7.362, 5.924, 17.922], [0.535, 4.663, 12.114], [0.186, 6.133, 14.492], [2.884, 5.075, 10.694], [9.946, 3.982, 20.159], [2.142, 3.59, 16.706], [10.325, 2.489, 12.69], [4.87, 3.549, 16.657], [7.885, 9.182, 15.421], [3.828, 7.971, 16.111], [1.37, 7.582, 16.45], [1.05, 9.649, 12.463], [2.269, 0.161, 19.626], [1.089, 9.916, 14.992]]}, "structure_after_r2SCAN": {"cell_angstrom": [10.5, 10.5, 29.0], "elements": "Si Si O O Si O O Si O Si Si Si O O O O Si Si O O O O Si O O O O O Si O Si O O O O O Si O Si O Si O O O O O O O O O Si O Si Si Si Si O Si O O O O O Si Si O O O O O O Si O Hf O Hf O O O O O O O O O Hf O Hf Hf O O O O O O Hf Hf O Hf Hf O O O O O O Hf Hf O Hf Hf Hf O O Hf O Hf O O Hf O Hf O O Hf Hf O Hf O O O O O O Hf O O O O Hf O Hf O O O La La O O O Sr O O O Sr La La Sr O O O Sr", "tags": "011000010001101000101101010110100101011010111000000101110001111011010101222121111121211212211212111121122221112122212222222212112221112211221111111111111111111111", "positions_angstrom": [[4.136, 7.156, 6.293], [7.746, 0.137, 11.35], [7.447, 1.592, 10.576], [8.192, 3.64, 8.611], [0.783, 10.255, 5.945], [3.46, 0.611, 8.977], [5.888, 6.121, 8.512], [6.848, 5.291, 11.267], [10.328, 5.417, 7.89], [1.398, 2.364, 6.438], [1.23, 7.497, 5.864], [6.929, 4.336, 14.018], [7.672, 9.315, 10.382], [1.045, 3.868, 6.014], [3.588, 2.724, 10.468], [9.166, 0.664, 8.81], [3.33, 0.616, 7.37], [4.938, 7.411, 8.908], [3.681, 9.568, 14.11], [4.761, 0.127, 6.83], [3.759, 2.204, 15.372], [8.299, 3.48, 14.081], [5.347, 4.935, 7.489], [3.562, 0.496, 11.62], [4.253, 4.158, 8.399], [6.858, 10.489, 12.687], [7.31, 9.97, 7.046], [1.038, 6.621, 10.037], [8.466, 7.881, 10.351], [4.71, 5.647, 6.174], [8.253, 2.936, 10.065], [0.608, 2.029, 7.819], [0.932, 1.259, 5.309], [1.305, 1.15, 10.193], [3.703, 7.352, 7.852], [5.471, 4.619, 10.735], [5.804, 9.42, 7.114], [9.858, 9.01, 13.872], [7.423, 6.578, 16.084], [8.168, 1.87, 6.664], [0.043, 1.526, 9.24], [9.794, 10.191, 6.541], [1.405, 2.263, 14.245], [9.333, 0.187, 11.83], [2.058, 6.802, 12.55], [0.265, 6.257, 5.421], [1.03, 7.616, 7.493], [5.348, 8.243, 6.046], [2.071, 10.156, 6.963], [5.714, 8.797, 8.618], [7.937, 3.423, 7.038], [9.853, 2.642, 10.203], [8.584, 0.428, 7.288], [2.962, 1.251, 10.358], [4.044, 4.205, 10.043], [1.577, 5.785, 11.374], [6.418, 3.913, 6.861], [10.377, 4.962, 6.328], [2.784, 7.264, 5.436], [4.489, 7.413, 10.419], [9.545, 8.007, 11.56], [7.96, 4.1, 11.128], [2.489, 8.151, 19.077], [0.256, 6.779, 8.658], [10.159, 9.311, 12.32], [7.423, 6.67, 10.66], [2.973, 2.084, 6.74], [9.336, 7.571, 9.014], [0.846, 8.879, 5.094], [6.864, 5.172, 15.46], [8.918, 4.305, 6.083], [2.192, 2.504, 15.613], [3.674, 0.851, 23.591], [10.294, 7.848, 22.127], [6.16, 2.599, 21.827], [8.672, 6.041, 19.492], [6.158, 6.098, 21.834], [7.492, 4.394, 19.598], [1.625, 1.303, 16.612], [1.714, 2.908, 18.893], [4.636, 2.135, 17.911], [7.524, 9.494, 17.748], [0.909, 9.597, 21.835], [9.786, 2.548, 17.932], [0.906, 6.099, 21.84], [0.791, 7.699, 18.089], [6.27, 7.747, 16.025], [2.381, 2.599, 23.219], [6.213, 0.811, 17.688], [8.923, 4.347, 23.596], [8.883, 2.604, 21.632], [4.858, 0.825, 20.06], [10.011, 0.871, 20.036], [3.636, 2.606, 21.635], [7.568, 0.955, 19.314], [10.294, 4.348, 22.124], [3.542, 2.432, 19.542], [4.681, 6.424, 17.775], [0.634, 4.352, 17.82], [8.521, 2.747, 19.574], [6.159, 9.598, 21.832], [10.381, 9.662, 18.062], [10.001, 6.135, 17.945], [3.635, 9.596, 21.638], [3.672, 4.348, 23.594], [8.881, 6.098, 21.639], [2.38, 6.097, 23.224], [3.738, 9.633, 19.587], [4.874, 9.555, 17.906], [8.795, 9.611, 19.441], [2.38, 9.597, 23.222], [0.743, 1.059, 18.384], [8.923, 0.851, 23.586], [8.921, 7.848, 23.597], [7.629, 9.597, 23.22], [7.578, 7.87, 19.743], [10.297, 0.849, 22.119], [6.481, 4.347, 23.645], [3.631, 6.098, 21.637], [7.631, 2.599, 23.216], [3.671, 7.848, 23.592], [5.047, 0.849, 22.121], [6.484, 0.85, 23.645], [1.231, 4.347, 23.651], [3.593, 6.208, 19.41], [7.629, 6.097, 23.222], [4.292, 4.329, 19.81], [8.822, 2.73, 15.984], [1.234, 0.849, 23.645], [1.231, 7.85, 23.655], [6.481, 7.849, 23.648], [9.315, 0.955, 15.437], [10.142, 4.245, 16.039], [7.167, 2.631, 17.13], [5.043, 4.348, 22.12], [8.883, 9.594, 21.637], [1.919, 5.806, 18.467], [8.692, 7.149, 15.356], [0.909, 2.6, 21.832], [5.044, 7.846, 22.121], [6.17, 10.975, 15.733], [6.209, 7.91, 18.262], [4.9, 7.844, 19.988], [10.098, 7.867, 19.951], [6.795, 5.488, 12.884], [4.869, 1.066, 13.681], [3.313, 8.645, 11.952], [5.645, 3.411, 14.156], [7.462, 6.331, 17.699], [0.493, 4.86, 12.09], [0.218, 6.349, 14.349], [2.859, 5.072, 10.654], [10.049, 4.361, 19.904], [2.246, 3.942, 16.417], [10.273, 2.726, 12.656], [4.925, 3.901, 16.5], [7.927, 9.563, 15.074], [3.841, 8.192, 15.998], [1.41, 7.921, 16.225], [1.199, 9.626, 12.201], [2.372, 0.549, 19.395], [1.22, 10.208, 14.778]]}, "run_times": ["melt and quench of 2 cells with the learned potential PET-MAD, 64 runs (162 atoms): 2,197 to 5,242 s each on 4 vCPUs (AMD EPYC, Intel Xeon).", "r²SCAN relaxation, 128 runs (162 atoms): 117 to 1,333 s each on 16 vCPUs (AMD EPYC, Intel Xeon).", "HSE06 single point, 4 runs (162 atoms): 443 to 691 s each on 16 vCPUs (AMD EPYC)."]}